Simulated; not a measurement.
{"formula": "YScFe4", "space_group": "F-43m", "property": "plasma frequency and Fermi velocity", "method": {"name": "r²SCAN", "program": "The DFT code and BoltzTraP2 26.3.1", "known_error": "In our tests on 28 metals, its plasma frequencies missed the measured ones by 13% in the median and were mostly too high, most of all in the magnets Fe and FeSn, at 1.7 and 2.6 times the measured."}, "notes": ["BoltzTraP2 interpolated the bands from 195 irreducible k-points. The sums over the Fermi surface are at 300 K, without spin–orbit coupling. The plasma frequency is Drude's, unscreened. All electrons are taken to have one mean free path λ, which isn't calculated. Correlations that make electrons heavier are left out.", "These are the figures of the magnetic order that is given, and can change much with that order.", "The remaining notes are on the crystal's structure and ground state.", "r²SCAN puts the magnetic metals Cr, Fe and Co too low in energy beside many of their compounds, so one that has been made can seem unstable, most of all where that element is among its competing phases.", "r²SCAN can give a metal moments that are too large, or that the real one lacks, and can choose the wrong order."], "structure": {"cell": {"a": 7.21}, "sites": [["Y", "4a", 0, 0, 0], ["Sc", "4c", 0.25, 0.25, 0.25], ["Fe", "16e", 0.6248, 0.6248, 0.6248]], "relaxed_in": "r²SCAN", "starting_structure": "a calculated one from the Materials Project"}, "values": {"plasma_frequency_eV": 3.5, "rms_fermi_velocity_1e5_m_per_s": 2.57, "resistivity_times_mean_free_path_1e-16_ohm_m2": 13.3, "spin_polarisation_of_current_percent": 39}, "ground_state": {"method": "r²SCAN", "program": "dft", "energy_above_hull_meV_per_atom": 44, "magnetic_order": "ferrimagnetic"}, "notes_on_the_results": {"notes": ["The mean plasma frequency is 2.91 eV for the majority spin and 1.94 eV for the minority spin, which add in squares. In these sums the two spins have 0.20 and 0.91 states per eV and atom, with root-mean-square velocities of 4.99 and 1.57 × 10⁵ m/s. With one relaxation time, the current's spin polarisation is 39%, in favour of the majority spin."]}, "run_times": {"this_property": ["r²SCAN single point with band energies, 2 runs (6 atoms, 1,024 k-points, spin-polarised): 22 s (bands at 35 k-points) and 30 s (bands at 84 k-points) on 4 vCPUs (AMD EPYC).", "r²SCAN single point with band energies, 3 runs (6 atoms, 1,024 k-points, spin-polarised): from 17 s (bands at 195 k-points) to 26 s (bands at 320 k-points) on 16 vCPUs (AMD EPYC), summing to 64 s.", "BoltzTraP2, band interpolation and Boltzmann transport, 3 runs (6 atoms): from 15 s (14 bands, 35 irreducible k-points) to 16 s (15 bands, 195 irreducible k-points) on 4 vCPUs (AMD EPYC), summing to 47 s.", "Together these used 24 vCPU-minutes."]}}